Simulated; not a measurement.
{"formula": "Sr2LaMoO6", "space_group": "P2_1/c", "property": "magnetic ordering temperature, exchange couplings and magnons", "method": {"name": "r²SCAN+U (U = 2.7 eV on Mo) fit to collinear orders' energies, with a classical Monte Carlo", "program": "The DFT code and UppASD 6.0.2", "known_error": "On oxides and fluorides with a U it was mostly too low, and came within a quarter of the measured ordering temperature for 7 of 9 in our first test but only 1 of 11 in a second, where it gave 0.1 to 2 times the measured one, and it was far too high for a ferromagnetic iodide."}, "notes": ["The couplings are from the energies of collinear orders, with the relaxed crystal held. 17 runs were made, in cells of up to 40 atoms. The k-meshes have 16 to 36 points.", "The magnons are from linear spin-wave theory without anisotropy.", "The Curie–Weiss temperature is much rougher than an ordering temperature, and can have the wrong sign where couplings compete.", "A coupling's neighbours are the number of such pairs that an atom of its first site has, on average.", "With the same couplings, quantum spins S would have mean-field and Curie–Weiss temperatures (S + 1)/S times as large as these classical ones.", "With a U the couplings and magnons may still be too strong. Classical spins order too low, which can hide that in the temperature.", "The remaining notes are on the crystal's structure and ground state.", "The gap in r²SCAN+U may be too narrow, but a U on Mo or W can also open a gap in a crystal that is really a metal.", "r²SCAN+U can choose the wrong magnetic order, or give one to a crystal that really has none.", "A U can give moments to a compound with one d electron that really has none, as it does the metal SrVO₃, and VO₂, whose ions really pair."], "structure": {"cell": {"a": 5.903, "b": 6.074, "c": 10.156, "beta": 125.03}, "sites": [["Sr", "4e", 0.2688, 0.0461, 0.749], ["La", "2a", 0, 0, 0], ["Mo", "2d", 0.5, 0, 0.5], ["O", "4e", 0.1809, 0.0362, 0.2827], ["O", "4e", 0.281, 0.6928, 0.0503], ["O", "4e", 0.3756, 0.2311, 0.0623]], "relaxed_in": "r²SCAN+U (U = 2.7 eV on Mo)", "starting_structure": "a calculated one from the Alexandria database"}, "values": {"neel_temperature_K": null, "mean_field_temperature_K": 18, "curie_weiss_temperature_K": -16, "model_keeps_the_order": true, "magnon_bandwidth_meV": 11, "fastest_magnon_speed_km_per_s": 6.6, "slowest_magnon_speed_km_per_s": 0.58, "mean_spins_with_what_they_induce_μB": {"Mo": 1.0}, "chief_couplings": [{"pair": "Mo–Mo", "distance_Å": 5.91, "neighbours": 2, "spins": "opposed", "J_meV": -0.86}, {"pair": "Mo–Mo", "distance_Å": 5.91, "neighbours": 4, "spins": "half opposed", "J_meV": 0.24}, {"pair": "Mo–Mo", "distance_Å": 5.95, "neighbours": 4, "spins": "half opposed", "J_meV": 0.1}, {"pair": "Mo–Mo", "distance_Å": 6.07, "neighbours": 2, "spins": "opposed", "J_meV": -1.67}, {"pair": "Mo–Mo", "distance_Å": 8.32, "neighbours": 2, "spins": "parallel", "J_meV": 0.01}, {"pair": "Mo–Mo", "distance_Å": 8.47, "neighbours": 2, "spins": "parallel", "J_meV": -0.2}]}, "ground_state": {"method": "r²SCAN+U", "program": "dft", "energy_above_hull_meV_per_atom": 47, "magnetic_order": "antiferromagnetic"}, "notes_on_the_results": {"notes": ["They are fitted to E = −Σ J e·e over pairs of unit vectors, so a positive J favours parallel spins. There are 6 couplings, out to 8.5 Å, which take in those of longer bonds. The fit has no separate term for one bond within that reach, at 8.47 Å, so its coupling is either missing or taken in by others. The fit misses the energies by 0.01 meV per spin, where those energies span 5.7 meV per spin.", "All of one atom's couplings add up to: Mo +4.66 meV. In such a sum each counts as positive where it favours this order. In the model, parallel spins lie 4.4 meV per spin above this order, with the structure held.", "In the model this order is stable against every small turn, so no spiral, canting or other order lies lower.", "In a classical Monte Carlo (UppASD) it orders at 7.7 K, against 18 K in mean field. In one direction the order has next to no stiffness, so the Monte Carlo's figure depends much on the shape of the sample that was simulated, and isn't given as a value."]}, "run_times": {"this_property": ["r²SCAN+U single point, 16 runs (spin-polarised): from 11 s (20 atoms, 36 k-points) to 25 s (40 atoms, 16 k-points) on 16 vCPUs (AMD EPYC), summing to 5.2 min.", "r²SCAN+U single point (20 atoms, 36 k-points, spin-polarised): 23 s on 4 vCPUs (AMD EPYC).", "UppASD, classical Heisenberg Monte Carlo temperature scan with the model's ground state and spin waves (4 spins and 32 couplings per cell, supercells of some thousands of spins): 27 s on 16 vCPUs (Intel Xeon).", "Together these used 92 vCPU-minutes."]}}